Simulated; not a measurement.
{"material": "amorphous SiO₂/largely crystalline HfO₂ with an oxide layer of 75% Ac and 25% Mg", "family": "dipole layers between amorphous silica and largely crystalline hafnia", "design": {"dopant": "Mg", "codopant": "Ac", "share": 75}, "added_cations_1e14_per_cm2": {"Ac": 5.44, "Mg": 1.81}, "method": "Learned potentials made this structure. NEP89 quenched the two films, and PET-MAD relaxed them, and then, with every mass set to 25 u, melted the middle of the stack at 5000 K, held it at 3200 K for 4.5 ps, cooled it to 1400 K in 9 ps and then to 100 K, and relaxed it. r²SCAN at 500 eV (PAW, Γ point, dipole correction) then relaxed it for up to 12 steps, towards 0.12 eV/Å. Atoms tagged 0 stayed where the potentials put them, and those tagged 2 moved as one body. The undoped stacks' and crystalline oxides' values were calculated beforehand in the DFT code, with the same PAW files. A threshold shift is the vacuum step of a blank, which is the same stack with a layer of HfO₂, less this stack's.", "check_against_measurements": "This method missed its check: for six elements, differences between mean shifts were 0.32 V off, where 0.25 was allowed and predicting no change gives 0.44. That supports a large change's direction, and not its size. The other quantities are unchecked. No measured shift was compared for Ac.", "limits": "There is no silicon channel, gate metal or fixed charge, and the layer was put at the interface by hand. The potentials have no explicit long-range electrostatics. PET-MAD's energies favour large dipoles more than r²SCAN's do, so it probably exaggerates differences between layers. The slab's free faces can set its gap. The melt's height is fixed by an assumed volume for each oxide, which the added thickness mostly repeats.", "note": "This is one small glass. Its step scatters from glass to glass by 0.6 to 1.2 V, depending on the layer, so only the mean of many is a prediction. A state's shares are as the DFT code divides it among the atoms, and another division would give other shares.", "zero_of_the_shifts": "The blank only adds HfO₂ to HfO₂, which should shift nothing, yet its vacuum step lies 0.26 ± 0.05 V from that of the stack with no layer, for an unknown cause. So the zero of these shifts is unsure by about that much, and those from the blank were mostly more negative than the measured ones.", "threshold_shift_of_all_cells_V": {"mean": -0.437, "standard_error": 0.076, "cells": 127, "mean_from_the_stack_with_no_layer": -0.168}, "r2SCAN": {"vacuum_step_hafnia_less_silica_eV": -1.212, "slab_gap_eV": 3.138, "highest_filled_state_shares": {"Si": 0.0, "O": 0.94, "Hf": 0.01, "Ac": 0.03, "Mg": 0.01}, "lowest_empty_state_shares": {"Si": 0.0, "O": 0.45, "Hf": 0.55, "Ac": 0.0, "Mg": 0.0}, "threshold_shift_V": -0.161, "largest_force_left_eV_per_angstrom": 0.067, "dopants": {"Ac": {"effective_coordination_number": 5.63, "oxygen_bond_angstrom": 2.55, "share_of_its_oxygens_on_Si": 0.44, "share_of_its_oxygens_on_Hf": 0.52}, "Mg": {"effective_coordination_number": 3.48, "oxygen_bond_angstrom": 1.954, "share_of_its_oxygens_on_Si": 0.43, "share_of_its_oxygens_on_Hf": 0.43}}, "Si_O_Si_bridges": 42, "oxygens_on_one_Si": 12, "O_O_bonds": 0}, "structure_from_the_learned_potentials": {"cell_angstrom": [10.5, 10.5, 30.0], "elements": "Si Si Si O Si O Si O O O O Si Si Si Si O O Si O Si Si O O Si O Si O O Si O O Si O Si O Si Si O Si Si Si O O O O O O O O Si O O O O Si O O O O O O O O O O O O O O O O O O Hf Hf O O O O O O O O O Hf O O O O O O O O Hf O O O Hf O Hf O O Hf O Hf Hf Hf O O O Hf O O Hf Hf O O Hf O O Hf Hf O O O Hf Hf O O Hf Hf O Hf O O O O Hf Hf O O Hf O O Ac Mg O Mg O O Ac O O O Ac O Ac O O O Ac Ac O", "tags": "1011110001110111010111011010011010000100011100000101010010010000010101112111121121112221222121112212112211222222221122221121211112112121121212211111111111111111111", "positions_angstrom": [[3.23, 7.044, 11.456], [4.583, 10.281, 6.408], [5.834, 5.856, 11.311], [2.802, 0.588, 12.743], [3.38, 9.573, 12.972], [8.333, 3.993, 10.366], [7.96, 3.932, 8.794], [3.571, 0.845, 5.65], [2.392, 4.998, 7.912], [7.856, 2.968, 16.118], [6.022, 6.783, 10.001], [8.909, 8.378, 12.44], [2.43, 1.911, 6.167], [6.232, 3.0, 16.43], [4.6, 2.971, 10.78], [3.016, 0.631, 10.106], [4.439, 0.126, 8.011], [2.358, 1.347, 11.383], [9.932, 1.533, 7.666], [8.404, 4.397, 11.944], [10.148, 0.073, 10.861], [4.698, 6.667, 12.176], [4.771, 2.489, 9.189], [6.222, 8.797, 13.818], [5.08, 4.488, 10.89], [3.667, 1.329, 8.813], [3.216, 6.5, 9.947], [2.744, 3.464, 5.739], [8.448, 7.494, 6.965], [2.671, 8.928, 14.249], [5.338, 2.819, 15.1], [3.612, 7.319, 6.695], [2.187, 6.269, 12.39], [7.721, 10.218, 6.227], [0.664, 5.128, 6.046], [2.115, 6.365, 8.744], [6.062, 6.389, 8.434], [0.744, 1.214, 11.276], [2.249, 4.91, 6.287], [8.604, 1.15, 8.52], [9.87, 1.815, 6.063], [2.917, 2.906, 11.292], [3.092, 8.65, 11.642], [0.254, 9.344, 9.967], [9.361, 3.34, 5.725], [0.924, 1.578, 5.598], [7.606, 2.42, 8.335], [9.434, 7.773, 8.243], [8.337, 8.736, 5.924], [10.138, 7.834, 9.685], [4.711, 6.505, 7.573], [5.349, 1.985, 11.748], [7.852, 10.403, 7.839], [9.21, 7.607, 11.015], [9.651, 4.77, 6.469], [9.295, 4.494, 8.041], [0.734, 6.63, 9.565], [6.132, 10.405, 5.881], [3.072, 6.178, 5.639], [8.082, 3.163, 12.896], [4.128, 8.732, 6.109], [7.008, 7.414, 7.659], [8.808, 6.131, 6.134], [6.715, 4.896, 8.423], [2.352, 7.602, 7.705], [5.016, 9.694, 13.119], [8.712, 0.802, 5.483], [5.829, 4.34, 17.239], [2.51, 1.845, 7.794], [8.971, 0.834, 10.058], [9.618, 7.868, 13.794], [9.816, 4.988, 12.468], [8.664, 1.618, 24.443], [4.339, 4.708, 18.719], [9.545, 8.319, 18.728], [7.192, 5.543, 12.128], [10.34, 4.167, 17.085], [8.634, 3.369, 22.489], [5.823, 6.428, 18.825], [10.488, 1.422, 15.925], [0.98, 8.604, 24.517], [0.176, 6.76, 18.187], [0.254, 5.168, 20.893], [0.8, 9.509, 18.075], [4.789, 5.106, 22.973], [8.668, 8.611, 24.453], [8.632, 10.358, 22.497], [2.904, 0.403, 19.649], [5.909, 3.36, 22.677], [3.419, 1.611, 24.455], [8.637, 6.869, 22.488], [6.71, 1.356, 20.532], [0.664, 6.863, 22.688], [10.144, 5.014, 19.011], [6.974, 5.184, 21.129], [2.056, 5.17, 18.99], [3.42, 8.602, 24.443], [7.378, 6.86, 24.07], [3.639, 2.844, 18.203], [10.044, 5.115, 22.974], [8.959, 0.596, 18.562], [3.683, 8.218, 17.65], [7.373, 3.364, 24.069], [3.385, 6.84, 22.495], [6.727, 7.034, 20.483], [3.803, 9.091, 19.466], [10.044, 8.61, 22.986], [3.379, 10.363, 22.498], [3.38, 3.351, 22.49], [3.418, 5.098, 24.449], [10.045, 1.612, 22.982], [0.978, 1.613, 24.512], [0.975, 5.112, 24.507], [7.376, 10.362, 24.077], [8.306, 0.115, 20.418], [0.682, 2.133, 18.457], [0.657, 3.362, 22.691], [2.129, 10.358, 24.087], [6.229, 8.608, 24.501], [0.658, 10.36, 22.703], [2.15, 6.929, 17.724], [7.372, 3.365, 20.676], [6.223, 5.111, 24.499], [5.329, 10.076, 18.675], [8.665, 5.119, 24.44], [0.81, 0.467, 19.503], [9.377, 2.192, 17.349], [5.591, 3.379, 19.721], [2.271, 7.682, 19.849], [2.128, 6.854, 24.08], [2.194, 6.029, 20.873], [5.06, 8.342, 20.856], [4.788, 1.612, 22.979], [7.664, 8.762, 19.703], [6.226, 1.617, 24.502], [8.93, 8.824, 16.931], [8.552, 6.401, 19.266], [4.796, 8.606, 22.977], [4.982, 1.536, 18.998], [5.904, 10.361, 22.693], [10.116, 9.314, 20.45], [2.128, 3.358, 24.078], [5.91, 6.856, 22.678], [4.036, 5.268, 20.699], [0.318, 9.444, 15.518], [1.207, 4.639, 12.569], [3.36, 5.486, 16.912], [7.334, 5.353, 17.923], [9.481, 9.938, 12.217], [7.855, 6.321, 16.364], [9.607, 5.662, 15.067], [5.571, 7.64, 14.728], [8.49, 3.705, 19.001], [9.88, 1.427, 20.863], [3.338, 6.48, 14.629], [7.282, 8.428, 12.629], [2.002, 3.101, 16.398], [1.317, 7.166, 15.892], [6.067, 1.688, 17.392], [6.965, 9.819, 14.839], [6.645, 1.547, 13.584], [6.53, 8.414, 16.916], [1.614, 4.448, 14.47]]}, "structure_after_r2SCAN": {"cell_angstrom": [10.5, 10.5, 30.0], "elements": "Si Si Si O Si O Si O O O O Si Si Si Si O O Si O Si Si O O Si O Si O O Si O O Si O Si O Si Si O Si Si Si O O O O O O O O Si O O O O Si O O O O O O O O O O O O O O O O O O Hf Hf O O O O O O O O O Hf O O O O O O O O Hf O O O Hf O Hf O O Hf O Hf Hf Hf O O O Hf O O Hf Hf O O Hf O O Hf Hf O O O Hf Hf O O Hf Hf O Hf O O O O Hf Hf O O Hf O O Ac Mg O Mg O O Ac O O O Ac O Ac O O O Ac Ac O", "tags": "1011110001110111010111011010011010000100011100000101010010010000010101112111121121112221222121112212112211222222221122221121211112112121121212211111111111111111111", "positions_angstrom": [[3.226, 6.954, 11.453], [4.583, 10.281, 6.408], [5.855, 5.823, 11.295], [2.814, 0.447, 12.746], [3.396, 9.427, 12.984], [8.302, 3.9, 10.367], [7.96, 3.932, 8.794], [3.571, 0.845, 5.65], [2.392, 4.998, 7.912], [7.836, 2.15, 16.004], [6.015, 6.769, 9.992], [8.874, 8.259, 12.395], [2.43, 1.911, 6.167], [6.222, 2.243, 16.346], [4.635, 2.91, 10.809], [3.014, 0.597, 10.085], [4.439, 0.126, 8.011], [2.383, 1.249, 11.412], [9.932, 1.533, 7.666], [8.436, 4.374, 11.929], [10.144, 0.01, 10.869], [4.712, 6.623, 12.148], [4.771, 2.489, 9.189], [6.207, 8.629, 13.781], [5.098, 4.438, 10.926], [3.667, 1.329, 8.813], [3.223, 6.459, 9.925], [2.744, 3.464, 5.739], [8.448, 7.494, 6.965], [2.725, 8.734, 14.255], [5.344, 2.141, 15.008], [3.612, 7.319, 6.695], [2.239, 6.083, 12.355], [7.721, 10.218, 6.227], [0.664, 5.128, 6.046], [2.115, 6.365, 8.744], [6.062, 6.389, 8.434], [0.758, 1.121, 11.312], [2.249, 4.91, 6.287], [8.604, 1.15, 8.52], [9.87, 1.815, 6.063], [2.945, 2.817, 11.342], [3.035, 8.551, 11.637], [0.257, 9.302, 9.96], [9.361, 3.34, 5.725], [0.924, 1.578, 5.598], [7.606, 2.42, 8.335], [9.434, 7.773, 8.243], [8.337, 8.736, 5.924], [10.14, 7.8, 9.678], [4.711, 6.505, 7.573], [5.418, 1.895, 11.706], [7.852, 10.403, 7.839], [9.18, 7.534, 10.955], [9.651, 4.77, 6.469], [9.295, 4.494, 8.041], [0.73, 6.602, 9.543], [6.132, 10.405, 5.881], [3.072, 6.178, 5.639], [8.112, 3.268, 13.035], [4.128, 8.732, 6.109], [7.008, 7.414, 7.659], [8.808, 6.131, 6.134], [6.715, 4.896, 8.423], [2.352, 7.602, 7.705], [5.024, 9.561, 13.092], [8.712, 0.802, 5.483], [5.916, 3.596, 17.182], [2.51, 1.845, 7.794], [8.992, 0.811, 10.05], [9.596, 7.662, 13.692], [9.904, 4.912, 12.315], [8.732, 0.909, 24.318], [4.379, 4.038, 18.584], [9.633, 7.637, 18.607], [7.237, 5.54, 12.065], [10.287, 3.568, 16.93], [8.702, 2.66, 22.364], [5.84, 5.742, 18.707], [10.588, 0.906, 15.814], [1.048, 7.895, 24.392], [0.242, 6.078, 18.06], [0.291, 4.466, 20.779], [0.87, 8.861, 18.022], [4.857, 4.397, 22.848], [8.736, 7.901, 24.328], [8.7, 9.648, 22.372], [2.931, -0.201, 19.548], [5.977, 2.65, 22.552], [3.487, 0.901, 24.33], [8.705, 6.159, 22.362], [6.789, 0.68, 20.497], [0.732, 6.153, 22.563], [10.19, 4.326, 18.88], [7.005, 4.494, 21.006], [2.098, 4.515, 18.869], [3.488, 7.892, 24.318], [7.446, 6.15, 23.944], [3.651, 2.208, 18.037], [10.112, 4.405, 22.849], [9.042, -0.035, 18.465], [3.737, 7.65, 17.596], [7.441, 2.655, 23.944], [3.453, 6.13, 22.37], [6.769, 6.333, 20.323], [3.824, 8.463, 19.418], [10.112, 7.9, 22.861], [3.447, 9.654, 22.373], [3.448, 2.641, 22.364], [3.486, 4.388, 24.324], [10.113, 0.902, 22.856], [1.046, 0.903, 24.386], [1.043, 4.403, 24.382], [7.444, 9.652, 23.952], [8.352, -0.582, 20.284], [0.714, 1.56, 18.372], [0.725, 2.652, 22.566], [2.197, 9.648, 23.962], [6.297, 7.898, 24.376], [0.726, 9.65, 22.578], [2.217, 6.34, 17.637], [7.403, 2.675, 20.541], [6.291, 4.401, 24.374], [5.382, 9.432, 18.74], [8.733, 4.409, 24.315], [0.828, -0.125, 19.376], [9.415, 1.602, 17.232], [5.601, 2.675, 19.636], [2.327, 7.0, 19.776], [2.196, 6.144, 23.955], [2.241, 5.319, 20.743], [5.105, 7.631, 20.757], [4.856, 0.902, 22.854], [7.723, 8.078, 19.559], [6.294, 0.908, 24.377], [9.041, 8.144, 16.823], [8.594, 5.702, 19.112], [4.864, 7.896, 22.852], [4.928, 0.895, 18.913], [5.972, 9.651, 22.568], [10.149, 8.621, 20.363], [2.196, 2.648, 23.953], [5.978, 6.147, 22.553], [4.077, 4.557, 20.583], [0.425, 8.988, 15.441], [1.272, 4.427, 12.458], [3.433, 4.917, 16.813], [7.338, 4.787, 17.712], [9.428, 9.848, 12.19], [7.742, 5.813, 16.183], [9.634, 5.35, 14.992], [5.584, 7.412, 14.622], [8.547, 2.997, 18.901], [9.943, 0.737, 20.772], [3.455, 6.081, 14.566], [7.252, 8.345, 12.543], [2.038, 2.587, 16.164], [1.437, 6.706, 15.822], [6.004, 0.939, 17.304], [6.99, 9.58, 14.827], [6.911, 1.284, 13.41], [6.588, 8.05, 16.835], [1.675, 4.089, 14.329]]}, "run_times": ["melt and quench of 2 cells with the learned potential PET-MAD, 64 runs (163 atoms): 2,132 to 4,833 s each on 4 vCPUs (AMD EPYC, Intel Xeon).", "r²SCAN relaxation, 127 runs (163 atoms): 269 to 2,180 s each on 16 vCPUs (AMD EPYC, Intel Xeon).", "HSE06 single point, 4 runs (163 atoms): 701 to 1,604 s each on 16 vCPUs (AMD EPYC, Intel Xeon)."]}